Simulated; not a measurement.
{"formula": "C17H15ClO5", "space_group": "P-1", "property": "orbital make-up of the electronic states", "method": {"name": "r²SCAN+rVV10, with Löwdin's projections of the states", "program": "our DFT code", "known_error": "In our tests on 61 crystals, our DFT code and VASP agreed within 0.05 eV on a centre and 1 point on a share nine times in ten, but another choice of orbitals often changes a share by 10 to 60% of itself, and typically moves a centre by 0.1 eV, or by 0.3 for an early metal's d and 0.7 for a metal's p."}, "notes": ["Our DFT code projects the states on free atoms' orbitals, made orthogonal by Löwdin's method, and our own script averages over energy, so counts and shares are approximate.", "A shell's centre is the mean energy of the middle 80% of its filled states, over all its element's atoms, and its marks are the means around their 10% and 90% points. Its count includes its share of the bonds, so a formally empty shell has one too.", "What a shell has below the lowest energy that is counted, as in the 2s bands of N, O and F, is left out, so its count can be short.", "Energies are from the valence-band top, and states are counted down to −12 eV. A shell may have gaps between its marks, so its centre is a mean and needn't be a level. Weight in a distant band can pull a mark far out, and the centre too.", "The shares of the highest filled and the lowest empty state are means over any states that are degenerate with them. Those within 0.3 eV can differ, since a flatter band nearby can outweigh that state.", "The rest of the states lies in shells that aren't named, such as most elements' outer s, or in no orbital, as between the atoms.", "The remaining notes are on the crystal's structure and ground state.", "In a crystal of molecules, the gap in r²SCAN+rVV10 was typically 35 to 45% narrower than by G₀W₀ in our tests."], "structure": {"cell": {"a": 8.035, "b": 8.916, "c": 10.522, "alpha": 85.33, "beta": 75.86, "gamma": 82.36}, "sites": [["C", "2i", 0.021, 0.2086, 0.3982], ["C", "2i", 0.0338, 0.9899, 0.7228], ["C", "2i", 0.0881, 0.8919, 0.6208], ["C", "2i", 0.0976, 0.7365, 0.9644], ["C", "2i", 0.1289, 0.0119, 0.1927], ["C", "2i", 0.1882, 0.6818, 0.4227], ["C", "2i", 0.1836, 0.9147, 0.0797], ["C", "2i", 0.189, 0.2083, 0.3147], ["C", "2i", 0.175, 0.489, 0.7852], ["C", "2i", 0.1978, 0.5887, 0.998], ["C", "2i", 0.2418, 0.111, 0.2123], ["C", "2i", 0.2443, 0.4749, 0.8961], ["C", "2i", 0.2294, 0.384, 0.6888], ["C", "2i", 0.3671, 0.3521, 0.9103], ["C", "2i", 0.3543, 0.2652, 0.7055], ["C", "2i", 0.4225, 0.2461, 0.8158], ["C", "2i", 0.4595, 0.3033, 0.2743], ["H", "2i", 0.0252, 0.2835, 0.0544], ["H", "2i", 0.1193, 0.0671, 0.7378], ["H", "2i", 0.0772, 0.5813, 0.7727], ["H", "2i", 0.1729, 0.7896, 0.8753], ["H", "2i", 0.1921, 0.5966, 0.3535], ["H", "2i", 0.2099, 0.7911, 0.3704], ["H", "2i", 0.215, 0.8946, 0.5559], ["H", "2i", 0.1761, 0.3924, 0.603], ["H", "2i", 0.2869, 0.6484, 0.4785], ["H", "2i", 0.3683, 0.1107, 0.1457], ["H", "2i", 0.4217, 0.3419, 0.9952], ["H", "2i", 0.4687, 0.3428, 0.1722], ["H", "2i", 0.4836, 0.6195, 0.6781], ["H", "2i", 0.5165, 0.1507, 0.8278], ["H", "2i", 0.4727, 0.8112, 0.7211], ["O", "2i", 0.0195, 0.6894, 0.5085], ["O", "2i", 0.0551, 0.836, 0.0685], ["O", "2i", 0.2416, 0.5672, 0.1015], ["O", "2i", 0.2841, 0.3081, 0.3445], ["O", "2i", 0.324, 0.9058, 0.0026], ["Cl", "2i", 0.4287, 0.135, 0.5849]], "relaxed_in": "r²SCAN+rVV10", "starting_structure": "a measured one from the Crystallography Open Database"}, "values": {"filled_shells": {"C 2p": {"electrons_per_atom": 2.7, "centre_eV": -5.37, "lower_mark_eV": -9.5, "upper_mark_eV": -1.5}, "H 1s": {"electrons_per_atom": 0.7, "centre_eV": -5.76, "lower_mark_eV": -9.6, "upper_mark_eV": -3.0}, "O 2p": {"electrons_per_atom": 4.3, "centre_eV": -4.27, "lower_mark_eV": -8.0, "upper_mark_eV": -1.1}, "Cl 3p": {"electrons_per_atom": 5.1, "centre_eV": -3.7, "lower_mark_eV": -7.2, "upper_mark_eV": -1.8}}, "shares_within_0.3_eV_of_the_valence_band_top_percent": {"C 2p": 58, "O 2p": 37, "H 1s": 4, "the rest": 2}, "shares_within_0.3_eV_of_the_conduction_band_bottom_percent": {"C 2p": 73, "O 2p": 17, "H 1s": 3, "Cl 3p": 2, "the rest": 4}, "shares_of_the_highest_filled_state_percent": {"C 2p": 58, "O 2p": 36, "H 1s": 4, "Cl 3p": 1, "the rest": 2}, "shares_of_the_lowest_empty_state_percent": {"C 2p": 74, "O 2p": 16, "H 1s": 3, "Cl 3p": 2, "the rest": 5}}, "ground_state": {"method": "r²SCAN+rVV10", "program": "our DFT code", "energy_above_hull_meV_per_atom": 249, "magnetic_order": "none"}, "notes_on_the_results": {"notes": ["The remaining notes are on the crystal's structure and ground state.", "Its volume ends 8% smaller than in the measured structure from which it began. The calculation leaves out thermal and zero-point expansion."]}, "run_times": {"this_property": ["Our DFT code, r²SCAN+rVV10 single point with density of states (76 atoms, 36 k-points, 294-point k-mesh for the density of states): 6.0 min on 16 vCPUs (Intel Xeon)."]}}